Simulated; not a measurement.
{"material": "P6₃/mmc La(0001) on P2₁/m Ta₂Se₃(10-1)", "family": "joints between two conductors", "design": {"substrate": "Ta2Se3", "film": "La", "fit": 1}, "method": "One abrupt interface between two stoichiometric slabs in vacuum, at 0 K, with the film strained to the substrate. Indices are on the axes of each space group's standard setting. Each crystal was relaxed beforehand in r²SCAN+rVV10 in VASP. The learned potential PET-MAD ranked its faces and endings, and with D3 chose the arrangement, and but for magnetic metals and some other magnets set the film's thinning and inner displacements and each slab's far face, which DFT holds as they are. r²SCAN+rVV10 in our DFT code (PAW, 480 eV, dipole correction) relaxed up to 6 Å on each side of the interface, and the same atoms of each slab alone, for up to three pairs of endings. The values are those of the pair with the highest work of separation less the cost of its two cuts, which is the potential's less what the bare slabs gain in DFT.", "check_against_measurements": {"summary": "The works were compared with published values for 30 pairs. The 6 pairs of solid elements, whose values rest on estimated surface energies, were 0.27 J/m² off (root mean square), but the 24 of a metal on a carbide, nitride or boride, mostly measured as liquid drops and then raised by 28% (the median by which the solid metals' calculated surface energies exceed their liquids' measured surface tensions), were 1.3 J/m² too high on average, and their differences hardly beat predicting none (1.15 against 1.26 J/m²). The work functions of 41 faces, nearly all of elements, were 0.31 eV off, and 0.11 eV too low on average. Works between other compounds, and the distance, are unchecked. About a fifth of the library was added after this comparison: most of its magnets, ordered alloys and semimetals, every crystal of over 24 atoms, and those with Pr, Nd or a noble gas.", "properties": {"work of separation": {"bar": "missed, with an error in a change of 1.18 J/m², against a bar of 0.45 and 1.44 for predicting no change", "least_change_taken_as_resolved": "1.45 J/m²"}, "contact potential": {"bar": "missed, with an error in a change of 0.41 eV, against a bar of 0.30 and 0.82 for predicting no change", "least_change_taken_as_resolved": "0.45 eV"}}}, "warnings": ["Nothing tests how far the two crystals would react in time, or whether this interface could be grown. Other faces, endings or oxygen contents can give very different values."], "caution": "Some of these results are doubtful; see the notes after them.", "substrate": {"formula": "Ta2Se3", "space_group": "P2_1/m", "lattice_lengths_A": [6.552, 3.415, 9.216], "face": "(10-1)", "cells_in_the_ending": 1, "outer_planes_before_relaxing": "Se₂, Se at 0.5 Å, Ta at 0.8 Å, Ta₂ at 1.8 Å", "on_the_relaxed_bare_face": "each element's outermost atom lies at a depth of 0.0 Å for Se and 1.1 Å for Ta", "bare_work_function_eV": 4.6}, "film": {"formula": "La", "space_group": "P6_3/mmc", "lattice_lengths_A": [3.75, 3.75, 11.956], "face": "(0001)", "cells_in_the_ending": 1, "outer_planes_before_relaxing": "La, La at 3.0 Å", "note": "The lattice lengths are the unstrained crystal's, and the bare levels the strained film's.", "bare_work_function_eV": 3.39}, "fit": "11 cells of La(0001) on 4 of Ta₂Se₃(10-1), with [5-4-10] along [101], in 135.4 Å² and 124 atoms; the film is strained by +3.3% and −2.1% in the plane and −0.5% along its normal", "values": {"work_of_separation_J_per_m2": 1.85, "shortest_distance_across_A": 2.89, "contact_potential_eV": -1.21}, "standard_errors": {}, "definitions": {"work_of_separation_J_per_m2": "The energy to part the interface into two relaxed slabs, with the film still strained.", "shortest_distance_across_A": "The shortest distance between an atom of the substrate and one of the film.", "contact_potential_eV": "The film's work function less the substrate's, on the bare faces that join."}, "search": ["the learned potential PET-MAD, with D3's dispersion, relaxed 32 placings, and has a work of separation of 1.83 J/m² for this one", "Ta₂Se₃ ends, before relaxing and in one cell of its face, in Se₂, Se at 0.5 Å, Ta at 0.8 Å, Ta₂ at 1.8 Å", "La ends, before relaxing and in one cell of its face, in La, La at 3.0 Å"], "other_endings": [], "bonding": "shortest distance across 2.89 Å (La–Se, the film's atom first); contacts within 1.17 times their covalent radii and 0.7 Å of both atoms' shortest: La–Se 19.2 per nm² at 2.89–3.61 Å, La–Ta 3.0 per nm² at 3.42–3.72 Å", "structure": {"cell_A": [[0.0, 9.912, 0.0], [-13.66, 0.0, 0.0], [0.0, 0.0, 33.6]], "symbols": "Se Se Se Ta Ta Ta Ta Se Se Se Se Se Se Ta Ta Ta Ta Se Se Se Se Se Se Ta Ta Ta Ta Se Se Se Se Se Se Ta Ta Ta Ta Se Se Se Se Se Se Ta Ta Ta Ta Se Se Se Se Se Se Ta Ta Ta Ta Se Se Se Se Se Se Ta Ta Ta Ta Se Se Se Se Se Se Ta Ta Ta Ta Se Se Se La La La La La La La La La La La La La La La La La La La La La La La La La La La La La La La La La La La La La La La La La La La La", "substrate_atoms": 80, "positions_from_the_learned_potential_A": [[-9.39, 9.64, 6.76], [-7.68, 6.41, 6.63], [-9.39, 3.42, 7.05], [-7.68, 1.59, 7.57], [-7.68, 8.29, 8.34], [-9.39, 5.81, 8.45], [-9.39, 2.62, 9.59], [-7.68, 0.7, 9.92], [-9.39, 7.7, 10.13], [-7.68, 4.6, 10.23], [-9.34, 2.51, 12.52], [-7.66, 9.28, 12.71], [-9.38, 6.4, 12.92], [-7.68, 4.5, 13.25], [-7.79, 1.27, 14.39], [-9.39, 8.74, 14.49], [-9.42, 5.52, 15.3], [-7.72, 3.63, 15.76], [-9.4, 0.65, 16.33], [-7.72, 7.4, 16.14], [-5.97, 9.64, 6.76], [-4.26, 6.41, 6.63], [-5.97, 3.42, 7.05], [-4.26, 1.59, 7.57], [-4.27, 8.29, 8.34], [-5.97, 5.81, 8.45], [-5.97, 2.62, 9.59], [-4.26, 0.7, 9.92], [-5.97, 7.7, 10.13], [-4.26, 4.6, 10.23], [-5.98, 2.46, 12.63], [-4.31, 9.25, 12.66], [-5.98, 6.4, 12.95], [-4.28, 4.48, 13.22], [-4.13, 1.21, 14.35], [-5.96, 8.68, 14.49], [-5.98, 5.46, 15.33], [-4.26, 3.56, 15.67], [-5.91, 0.66, 16.21], [-4.23, 7.33, 16.12], [-2.56, 9.64, 6.76], [-0.85, 6.41, 6.63], [-2.56, 3.42, 7.05], [-0.85, 1.59, 7.57], [-0.85, 8.29, 8.34], [-2.56, 5.81, 8.45], [-2.56, 2.62, 9.59], [-0.85, 0.7, 9.92], [-2.56, 7.7, 10.13], [-0.85, 4.6, 10.23], [-2.59, 2.48, 12.48], [-0.88, 9.23, 12.58], [-2.59, 6.39, 12.9], [-0.86, 4.5, 13.12], [-1.03, 1.21, 14.23], [-2.57, 8.68, 14.41], [-2.57, 5.44, 15.28], [-0.87, 3.57, 15.52], [-2.46, 0.57, 16.26], [-0.83, 7.34, 16.0], [-12.8, 9.64, 6.76], [-11.09, 6.41, 6.63], [-12.8, 3.42, 7.05], [-11.09, 1.59, 7.57], [-11.1, 8.29, 8.34], [-12.8, 5.81, 8.45], [-12.8, 2.62, 9.59], [-11.09, 0.7, 9.92], [-12.8, 7.7, 10.13], [-11.09, 4.6, 10.23], [-12.79, 2.47, 12.54], [-11.08, 9.29, 12.66], [-12.8, 6.4, 12.87], [-11.09, 4.49, 13.19], [-10.88, 1.3, 14.29], [-12.85, 8.72, 14.39], [-12.85, 5.44, 15.22], [-11.09, 3.67, 15.75], [-12.78, 0.84, 15.93], [-11.19, 7.42, 16.03], [-4.04, 7.9, 26.97], [-3.65, 0.11, 24.21], [-7.37, 8.77, 21.1], [-5.88, 8.2, 18.42], [-6.53, 5.2, 26.97], [-6.13, 7.32, 24.21], [-9.9, 6.01, 21.51], [-8.06, 5.18, 18.41], [-5.29, 1.59, 26.97], [-4.89, 3.71, 24.21], [-8.92, 2.5, 21.22], [-7.5, 1.74, 18.51], [-10.25, 6.1, 26.97], [-9.85, 8.22, 24.21], [-13.63, 6.85, 21.28], [-11.72, 5.57, 18.43], [-9.01, 2.49, 26.97], [-8.61, 4.61, 24.21], [-12.54, 3.21, 21.47], [-11.25, 2.01, 18.37], [-7.77, 8.8, 26.97], [-7.37, 1.01, 24.21], [-11.17, 9.45, 21.06], [-9.65, 8.42, 18.45], [-0.32, 7.0, 26.97], [-13.58, 9.12, 24.21], [-3.66, 7.85, 21.34], [-2.32, 7.0, 18.65], [-12.74, 3.39, 26.97], [-12.34, 5.52, 24.21], [-2.49, 4.06, 21.17], [-1.15, 3.57, 18.4], [-11.49, 9.7, 26.97], [-11.1, 1.91, 24.21], [-1.11, 0.55, 21.05], [-0.17, 9.34, 18.27], [-2.8, 4.29, 26.97], [-2.4, 6.42, 24.21], [-6.11, 5.07, 21.06], [-4.6, 4.66, 18.42], [-1.56, 0.69, 26.97], [-1.16, 2.81, 24.21], [-5.09, 1.52, 21.51], [-3.89, 1.04, 18.76]], "relaxed_positions_A": [[-9.39, 9.64, 6.76], [-7.68, 6.41, 6.63], [-9.39, 3.42, 7.05], [-7.68, 1.59, 7.57], [-7.68, 8.29, 8.34], [-9.39, 5.81, 8.45], [-9.39, 2.62, 9.59], [-7.68, 0.7, 9.92], [-9.39, 7.7, 10.13], [-7.68, 4.6, 10.23], [-9.34, 2.51, 12.55], [-7.64, 9.27, 12.75], [-9.37, 6.36, 12.95], [-7.68, 4.46, 13.35], [-7.84, 1.25, 14.42], [-9.37, 8.7, 14.52], [-9.43, 5.51, 15.36], [-7.74, 3.62, 15.87], [-9.39, 0.6, 16.38], [-7.71, 7.36, 16.17], [-5.97, 9.64, 6.76], [-4.26, 6.41, 6.63], [-5.97, 3.42, 7.05], [-4.26, 1.59, 7.57], [-4.27, 8.29, 8.34], [-5.97, 5.81, 8.45], [-5.97, 2.62, 9.59], [-4.26, 0.7, 9.92], [-5.97, 7.7, 10.13], [-4.26, 4.6, 10.23], [-5.97, 2.44, 12.69], [-4.28, 9.24, 12.69], [-5.97, 6.33, 12.99], [-4.27, 4.44, 13.3], [-4.05, 1.19, 14.38], [-5.92, 8.61, 14.53], [-5.99, 5.44, 15.39], [-4.27, 3.53, 15.78], [-5.88, 0.6, 16.22], [-4.23, 7.26, 16.18], [-2.56, 9.64, 6.76], [-0.85, 6.41, 6.63], [-2.56, 3.42, 7.05], [-0.85, 1.59, 7.57], [-0.85, 8.29, 8.34], [-2.56, 5.81, 8.45], [-2.56, 2.62, 9.59], [-0.85, 0.7, 9.92], [-2.56, 7.7, 10.13], [-0.85, 4.6, 10.23], [-2.58, 2.48, 12.5], [-0.89, 9.24, 12.61], [-2.57, 6.34, 12.93], [-0.86, 4.46, 13.21], [-1.06, 1.21, 14.28], [-2.55, 8.63, 14.47], [-2.57, 5.4, 15.32], [-0.88, 3.53, 15.65], [-2.45, 0.49, 16.32], [-0.85, 7.29, 16.08], [-12.8, 9.64, 6.76], [-11.09, 6.41, 6.63], [-12.8, 3.42, 7.05], [-11.09, 1.59, 7.57], [-11.1, 8.29, 8.34], [-12.8, 5.81, 8.45], [-12.8, 2.62, 9.59], [-11.09, 0.7, 9.92], [-12.8, 7.7, 10.13], [-11.09, 4.6, 10.23], [-12.79, 2.46, 12.58], [-11.09, 9.27, 12.72], [-12.8, 6.34, 12.9], [-11.08, 4.46, 13.29], [-10.82, 1.28, 14.33], [-12.9, 8.66, 14.44], [-12.86, 5.43, 15.27], [-11.09, 3.67, 15.86], [-12.76, 0.81, 15.95], [-11.21, 7.4, 16.06], [-6.0, 7.37, 27.3], [-5.6, -0.42, 24.53], [-7.53, 8.8, 21.36], [-5.9, 8.09, 18.5], [-8.48, 4.66, 27.3], [-8.08, 6.79, 24.53], [-9.96, 6.06, 21.53], [-8.03, 5.17, 18.48], [-7.24, 1.06, 27.3], [-6.84, 3.18, 24.53], [-9.04, 2.54, 21.42], [-7.43, 1.67, 18.53], [-12.21, 5.56, 27.3], [-11.81, 7.69, 24.53], [-13.59, 6.86, 21.46], [-11.71, 5.56, 18.49], [-10.96, 1.96, 27.3], [-10.57, 4.08, 24.53], [-12.54, 3.32, 21.59], [-11.23, 1.97, 18.46], [-9.72, 8.27, 27.3], [-9.32, 0.48, 24.53], [-11.39, 9.62, 21.43], [-9.68, 8.35, 18.47], [-2.27, 6.46, 27.3], [-15.53, 8.59, 24.53], [-3.77, 7.88, 21.54], [-2.28, 6.97, 18.76], [-14.69, 2.86, 27.3], [-14.29, 4.98, 24.53], [-2.71, 4.16, 21.48], [-1.07, 3.61, 18.55], [-13.45, 9.17, 27.3], [-13.05, 1.38, 24.53], [-1.31, 0.66, 21.42], [-0.04, 9.27, 18.26], [-4.76, 3.76, 27.3], [-4.36, 5.88, 24.53], [-6.24, 5.16, 21.5], [-4.6, 4.57, 18.55], [-3.51, 0.16, 27.3], [-3.11, 2.28, 24.53], [-5.31, 1.53, 21.58], [-3.76, 1.01, 18.86]], "largest_force_eV_per_A": 0.095}, "notes_on_the_results": {"warnings": ["The joined cell has rearranged, moving an atom of La in La by 2.2 Å, and another search could end elsewhere.", "Alone, the slab of La has rearranged, moving an atom of La by 1.8 Å. Its bare levels are that slab's, and the work is measured against it.", "Relaxation hadn't settled in the joined cell (0.10 eV/Å)."]}, "run_times": ["structure search with the learned potential PET-MAD and D3 (124 atoms): 190 s on 16 vCPUs (Intel Xeon).", "r²SCAN+rVV10 relaxation of a slab in our DFT code (124 atoms): 4,056 s on 16 vCPUs (AMD EPYC).", "r²SCAN+rVV10 relaxation of a slab in our DFT code, 3 runs (44 to 124 atoms): 954 to 4,015 s each on 16 vCPUs (AMD EPYC, Intel Xeon).", "r²SCAN+rVV10 single point of a slab in our DFT code, 2 runs (44 to 124 atoms): 178 to 2,730 s each on 16 vCPUs (AMD EPYC).", "r²SCAN+rVV10 relaxation of a slab in our DFT code (80 atoms): 346 s on 16 vCPUs (AMD EPYC).", "r²SCAN+rVV10 single point of a slab in our DFT code (80 atoms): 62 s on 16 vCPUs (AMD EPYC)."]}